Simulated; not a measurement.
{"formula": "C16H16N4O", "space_group": "P-1", "property": "orbital make-up of the electronic states", "method": {"name": "r²SCAN+rVV10, with Löwdin's projections of the states", "program": "our DFT code", "known_error": "In our tests on 61 crystals, our DFT code and VASP agreed within 0.05 eV on a centre and 1 point on a share nine times in ten, but another choice of orbitals often changes a share by 10 to 60% of itself, and typically moves a centre by 0.1 eV, or by 0.3 for an early metal's d and 0.7 for a metal's p."}, "notes": ["Our DFT code projects the states on free atoms' orbitals, made orthogonal by Löwdin's method, and our own script averages over energy, so counts and shares are approximate.", "A shell's centre is the mean energy of the middle 80% of its filled states, over all its element's atoms, and its marks are the means around their 10% and 90% points. Its count includes its share of the bonds, so a formally empty shell has one too.", "Energies are from the valence-band top, and states are counted down to −12 eV. A shell may have gaps between its marks, so its centre is a mean and needn't be a level. Weight in a distant band can pull a mark far out, and the centre too.", "The shares of the highest filled and the lowest empty state are means over any states that are degenerate with them. Those within 0.3 eV can differ, since a flatter band nearby can outweigh that state.", "The rest of the states lies in shells that aren't named, such as most elements' outer s, or in no orbital, as between the atoms.", "The remaining notes are on the crystal's structure and ground state.", "In a crystal of molecules, the gap in r²SCAN+rVV10 was typically 35 to 45% narrower than by G₀W₀ in our tests."], "caution": "Some of these results are doubtful; see the notes after them.", "structure": {"cell": {"a": 7.341, "b": 7.047, "c": 13.441, "alpha": 80.68, "beta": 81.97, "gamma": 86.29}, "sites": [["C", "2i", 0.0515, 0.2287, 0.0128], ["C", "2i", 0.0758, 0.2927, 0.6673], ["C", "2i", 0.1223, 0.7193, 0.0156], ["C", "2i", 0.14, 0.3823, 0.7399], ["C", "2i", 0.1327, 0.3544, 0.5649], ["C", "2i", 0.1814, 0.2556, 0.9216], ["C", "2i", 0.1994, 0.0938, 0.3258], ["C", "2i", 0.239, 0.0901, 0.1315], ["C", "2i", 0.2444, 0.5695, 0.1771], ["C", "2i", 0.2658, 0.5274, 0.7108], ["C", "2i", 0.2562, 0.5009, 0.535], ["C", "2i", 0.2858, 0.0471, 0.2329], ["C", "2i", 0.3085, 0.0098, 0.401], ["C", "2i", 0.3019, 0.7196, 0.9502], ["C", "2i", 0.3242, 0.5855, 0.6081], ["C", "2i", 0.4587, 0.9153, 0.3527], ["H", "2i", -0.0173, 0.1758, 0.691], ["H", "2i", 0.0713, 0.1774, 0.3358], ["H", "2i", 0.0795, 0.2878, 0.5084], ["H", "2i", 0.2111, 0.4198, 0.2032], ["H", "2i", 0.2548, 0.6412, 0.2419], ["H", "2i", 0.2823, 0.0157, 0.4815], ["H", "2i", 0.3142, 0.5953, 0.7682], ["H", "2i", 0.2853, 0.8027, 0.8761], ["H", "2i", 0.299, 0.5502, 0.455], ["H", "2i", 0.3436, 0.0499, 0.0714], ["H", "2i", 0.3505, 0.5726, 0.9403], ["H", "2i", 0.3763, 0.5777, 0.1287], ["H", "2i", 0.4213, 0.6993, 0.5857], ["H", "2i", 0.4074, 0.7824, 0.9829], ["H", "2i", 0.4271, 0.1674, 0.6171], ["H", "2i", 0.4694, 0.1225, 0.8021], ["O", "2i", 0.3529, 0.2281, 0.9066], ["N", "2i", 0.0772, 0.3271, 0.8442], ["N", "2i", 0.0831, 0.1741, 0.1121], ["N", "2i", 0.1075, 0.6669, 0.1171], ["N", "2i", 0.4444, 0.9402, 0.2519]], "relaxed_in": "r²SCAN+rVV10", "starting_structure": "a measured one from the Crystallography Open Database"}, "values": {"filled_shells": {"C 2p": {"electrons_per_atom": 2.7, "centre_eV": -5.88, "lower_mark_eV": -10.0, "upper_mark_eV": -1.9}, "H 1s": {"electrons_per_atom": 0.7, "centre_eV": -6.82, "lower_mark_eV": -10.5, "upper_mark_eV": -4.3}, "O 2p": {"electrons_per_atom": 4.7, "centre_eV": -4.08, "lower_mark_eV": -7.6, "upper_mark_eV": -1.1}, "N 2p": {"electrons_per_atom": 3.2, "centre_eV": -5.87, "lower_mark_eV": -10.6, "upper_mark_eV": -1.3}}, "shares_within_0.3_eV_of_the_valence_band_top_percent": {"C 2p": 59, "N 2p": 24, "O 2p": 12, "H 1s": 2, "the rest": 2}, "shares_within_0.3_eV_of_the_conduction_band_bottom_percent": {"C 2p": 67, "N 2p": 25, "H 1s": 2, "O 2p": 1, "the rest": 5}, "shares_of_the_highest_filled_state_percent": {"C 2p": 62, "N 2p": 21, "O 2p": 12, "H 1s": 2, "the rest": 2}, "shares_of_the_lowest_empty_state_percent": {"C 2p": 68, "N 2p": 23, "O 2p": 2, "H 1s": 1, "the rest": 6}}, "ground_state": {"method": "r²SCAN+rVV10", "program": "our DFT code", "energy_above_hull_meV_per_atom": 218, "magnetic_order": "none"}, "notes_on_the_results": {"notes": ["What a shell has below the lowest energy that is counted, as in the 2s bands of N, O and F, is left out, so its count can be short. That limit may run through a band here, so the marks and centres of H 1s and N 2p may depend on it."]}, "run_times": {"this_property": ["Our DFT code, r²SCAN+rVV10 single point with density of states (74 atoms, 48 k-points, 320-point k-mesh for the density of states): 4.3 min on 16 vCPUs (Intel Xeon)."]}}